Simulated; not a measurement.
{"material": "amorphous Al₂Hf₂O₇ on monolayer MoTe₂", "family": "amorphous insulators on monolayer channels", "design": {"channel": "MoTe2", "host": "Al", "guest": "Hf", "share": 0.5, "nitrogen": 0}, "what": "one periodic stack of amorphous Al₂Hf₂O₇ and monolayer MoTe₂, with two interfaces", "formula": "Al28Hf28Mo12H8O102Te24", "method": "A stack is periodic, with one perfect trigonal prismatic sheet of 12 formula units between the two faces of a film of the insulator. The film was melted and quenched alone by the learned potential PET-MAD, with every mass set to 25 u, and four hydrogens on each face, which extra anions balance (two H₂O in an oxide). Restraints kept it within 21 Å, the anions apart, and each hydrogen on an anion near its face. That potential, with D3's dispersion, laid the sheet on the film and set the stack's height. Then r²SCAN+rVV10 relaxed its atoms for up to about eight steps at Γ, and r²SCAN at one other k-point lined up the sheet and the film's middle by the potentials at their atoms. The insulator's edges are medians over 6 cells of the glass alone, which PET-MAD quenched and r²SCAN relaxed. They are from PBE0 with 1/ε∞ of exact exchange, in one snapshot of PET-MAD's zero-point and 300 K vibrations. The sheet is cut from the 2H crystal, as r²SCAN+rVV10 relaxes that. Its edges are the free sheet's in HSE06, each moved as spin–orbit coupling moves r²SCAN's. The code is our DFT code, but for the crystal, the spin–orbit shifts and the glass's ε∞, which are VASP's.", "check_against_measurements": {"summary": "This method failed its check, against 20 barriers for holes by photoemission on MoS₂ and WS₂ of one or more layers. A change of insulator was 1.31 eV off (root mean square), where 0.5 was allowed and predicting no change gives 1.28. The values were 1.0 eV off, and the worst, one each of TiO₂ and ZnO, 2.5 eV. Three changes of channel on silica were 0.95 eV off, against 0.57. Six conduction edges by internal photoemission were from 0.4 eV too low to 1.4 eV too high. These figures are from before hydrogen was tethered to the anions in the melt. The channel's gap, which the barrier for electrons subtracts, is unchecked, as are the density, the permittivity and the bonds.", "properties": {}}, "caveats": ["The barriers rest on the dipoles of the film's faces, which the potential and the assumed amount of hydrogen set, and the standard errors leave that out. The potential feels no long-range field, and nothing keeps a film unpolarised. So a stack's barriers are for the film's middle, between faces whose own can differ by 2 eV. An insulator that is grown on a sheet may meet it quite differently, and its screening of the sheet's gap isn't included.", "A stack has a gap if r²SCAN gives it over 0.3 eV at its one k-point. The others are averaged in, and the mean is unsound if they are the majority.", "By our own rule, a cell is partly crystallised if its cations' strongest Bragg peak is over half a perfect crystal's. Glassy ones have 0.15 to 0.4 of it, and some lie between.", "The hybrid's gaps of these glasses can miss those of real films by about 2 eV either way. Silica's is 9.9 eV against a measured 8.9 (Afanas'ev and Stesmans, 2000).", "The quick quench leaves defects in some films, such as molecules of water, or silicon with under four anions."], "this_stack": {"electron_barrier_ev": 1.828, "hole_barrier_ev": 3.441, "r2scan_gap_at_one_k_point_ev": 1.524}, "mean_of_all_stacks": {"electron_barrier_ev": 1.76, "hole_barrier_ev": 3.509, "percent_with_a_gap": 100.0}, "partly_crystallised": false, "strongest_bragg_peak_of_the_cations": 0.187, "closest_pair_across_without_hydrogen": {"atoms": "Te–O", "angstrom": 3.17}, "hydrogens_on_no_anion": 0, "oxygens_with_two_or_more_hydrogens": 0, "quench_ps": 15.0, "structure_from_learned_potential": {"lattice_angstrom": [[12.271, 0.0, 0.0], [-6.135, 10.627, 0.0], [0.0, 0.0, 25.099]], "sites_fractional": [["Mo", 0.169, 0.663, 0.075], ["Te", 0.8352, 0.3274, 0.0047], ["Te", 0.8388, 0.3322, 0.1455], ["Mo", 0.3332, 0.9934, 0.0755], ["Te", 0.0027, 0.6634, 0.0028], ["Te", 0.0025, 0.6628, 0.1466], ["Mo", 0.1695, 0.1626, 0.0765], ["Te", 0.8357, 0.8293, 0.0042], ["Te", 0.8356, 0.8287, 0.147], ["Mo", 0.3357, 0.496, 0.0762], ["Te", 0.003, 0.1615, 0.0042], ["Te", 0.002, 0.1627, 0.1475], ["Mo", 0.5016, 0.8297, 0.0758], ["Te", 0.1702, 0.496, 0.0038], ["Te", 0.1693, 0.4969, 0.1469], ["Mo", 0.5022, 0.3296, 0.0756], ["Te", 0.1688, 0.9969, 0.0041], ["Te", 0.1689, 0.9952, 0.1476], ["Mo", 0.6693, 0.6617, 0.0755], ["Te", 0.335, 0.3295, 0.0048], ["Te", 0.3366, 0.3295, 0.1477], ["Mo", 0.8352, 0.9959, 0.0759], ["Te", 0.502, 0.6623, 0.0045], ["Te", 0.5032, 0.663, 0.1471], ["Mo", 0.6697, 0.1613, 0.0768], ["Te", 0.3353, 0.8288, 0.0033], ["Te", 0.3343, 0.8285, 0.1474], ["Mo", 0.836, 0.4972, 0.0745], ["Te", 0.5039, 0.1606, 0.0063], ["Te", 0.4992, 0.1608, 0.1464], ["Mo", 0.0028, 0.8296, 0.0754], ["Te", 0.668, 0.4948, 0.0029], ["Te", 0.6697, 0.4952, 0.1469], ["Mo", 0.0042, 0.3295, 0.0751], ["Te", 0.6689, 0.9956, 0.0043], ["Te", 0.6682, 0.9946, 0.1482], ["Hf", 0.4096, 0.8049, 0.5512], ["Al", 0.5038, 0.6248, 0.7962], ["O", 0.6204, 0.8086, 0.3706], ["Hf", 0.9845, 0.9988, 0.351], ["O", 0.4408, 0.3529, 0.418], ["O", 0.2082, 0.3999, 0.4336], ["O", 0.5478, 0.2959, 0.3158], ["Hf", 0.0424, 0.572, 0.3197], ["O", 0.6262, 0.2598, 0.7653], ["O", 0.3417, 0.5493, 0.8156], ["Hf", 0.0655, 0.6342, 0.5679], ["Al", 0.6325, 0.1236, 0.7482], ["O", 0.9304, 0.0527, 0.7275], ["O", 0.4539, 0.0988, 0.4732], ["O", 0.1846, 0.8725, 0.776], ["O", 0.9136, 0.6645, 0.5757], ["Hf", 0.4195, 0.0018, 0.6605], ["Al", 0.9176, 0.7141, 0.3991], ["Al", 0.4644, 0.9834, 0.4359], ["O", 0.6194, 0.6177, 0.8367], ["Al", 0.7853, 0.7464, 0.5009], ["O", 0.891, 0.0764, 0.5073], ["Al", 0.0829, 0.3309, 0.6943], ["Hf", 0.3112, 0.3635, 0.7854], ["O", 0.7905, 0.7804, 0.7374], ["O", 0.6957, 0.113, 0.5821], ["Hf", 0.3068, 0.3466, 0.4875], ["O", 0.9364, 0.861, 0.5173], ["O", 0.262, 0.684, 0.5933], ["O", 0.0745, 0.2246, 0.6425], ["O", 0.9352, 0.3629, 0.4498], ["Al", 0.3526, 0.9469, 0.7882], ["Hf", 0.3906, 0.2692, 0.3499], ["Al", 0.1222, 0.8617, 0.7109], ["Hf", 0.5675, 0.1241, 0.3081], ["O", 0.8515, 0.7973, 0.3639], ["O", 0.4984, 0.9101, 0.6157], ["O", 0.1254, 0.5245, 0.377], ["Al", 0.1863, 0.8285, 0.4575], ["O", 0.7688, 0.8698, 0.8308], ["O", 0.4084, 0.2344, 0.9012], ["O", 0.5758, 0.0936, 0.3905], ["O", 0.1986, 0.9823, 0.4912], ["O", 0.1046, 0.5956, 0.8365], ["O", 0.7694, 0.2861, 0.341], ["Hf", 0.7442, 0.9339, 0.7623], ["O", 0.716, 0.0698, 0.7826], ["O", 0.8645, 0.4434, 0.5685], ["O", 0.4637, 0.5157, 0.7427], ["O", 0.0575, 0.5816, 0.6426], ["Al", 0.2165, 0.6154, 0.6646], ["O", 0.4726, 0.9981, 0.7383], ["O", 0.7193, 0.8345, 0.4735], ["O", 0.9241, 0.2733, 0.5714], ["O", 0.3352, 0.6546, 0.4638], ["Al", 0.9906, 0.8392, 0.5795], ["Hf", 0.498, 0.568, 0.573], ["Al", 0.5177, 0.3056, 0.6528], ["O", 0.7721, 0.5581, 0.7879], ["Hf", 0.0631, 0.0594, 0.5019], ["O", 0.1313, 0.8298, 0.5785], ["O", 0.091, 0.4329, 0.2888], ["Hf", 0.2308, 0.9201, 0.3406], ["O", 0.1159, 0.9837, 0.3166], ["O", 0.4385, 0.1653, 0.6867], ["O", 0.079, 0.0206, 0.5822], ["Al", 0.8499, 0.7273, 0.6864], ["Hf", 0.6169, 0.4823, 0.4485], ["O", 0.0784, 0.822, 0.4071], ["O", 0.3122, 0.8843, 0.4084], ["Hf", 0.7545, 0.2384, 0.4165], ["O", 0.2496, 0.8814, 0.6728], ["Hf", 0.5247, 0.7392, 0.4522], ["O", 0.9121, 0.5836, 0.3649], ["Hf", 0.1531, 0.3592, 0.3541], ["O", 0.4736, 0.357, 0.8126], ["O", 0.4857, 0.4898, 0.5003], ["Al", 0.4604, 0.2387, 0.7575], ["Hf", 0.1308, 0.3644, 0.5823], ["O", 0.5213, 0.6419, 0.6514], ["O", 0.6916, 0.3788, 0.4136], ["Al", 0.2647, 0.9602, 0.5512], ["O", 0.9446, 0.3392, 0.6816], ["Hf", 0.0998, 0.0989, 0.7631], ["Al", 0.5097, 0.7493, 0.6972], ["O", 0.5018, 0.4272, 0.6219], ["O", 0.3824, 0.1027, 0.804], ["O", 0.4033, 0.0702, 0.5843], ["Al", 0.6968, 0.9638, 0.3455], ["O", 0.8232, 0.0226, 0.6178], ["O", 0.7723, 0.0634, 0.4035], ["O", 0.0366, 0.1826, 0.347], ["Hf", 0.9268, 0.549, 0.8303], ["O", 0.2049, 0.173, 0.4507], ["O", 0.3515, 0.8183, 0.8164], ["Al", 0.7288, 0.4235, 0.7436], ["O", 0.9045, 0.8413, 0.6359], ["O", 0.5788, 0.6206, 0.4212], ["Al", 0.0967, 0.8727, 0.8335], ["Hf", 0.8153, 0.7444, 0.8115], ["O", 0.6276, 0.3007, 0.6084], ["Hf", 0.1519, 0.5334, 0.4561], ["O", 0.6701, 0.5556, 0.3465], ["Al", 0.6836, 0.7005, 0.3676], ["O", 0.8307, 0.4352, 0.8882], ["Hf", 0.2528, 0.6473, 0.7913], ["O", 0.9805, 0.719, 0.7086], ["O", 0.5749, 0.3951, 0.7129], ["O", 0.3839, 0.0174, 0.2973], ["Hf", 0.5508, 0.2239, 0.5318], ["O", 0.1028, 0.667, 0.4815], ["O", 0.8745, 0.4906, 0.2728], ["O", 0.3915, 0.2399, 0.5137], ["O", 0.1282, 0.5633, 0.7299], ["O", 0.3096, 0.8662, 0.5129], ["O", 0.295, 0.3503, 0.3246], ["O", 0.9612, 0.9985, 0.4296], ["O", 0.137, 0.2407, 0.5319], ["Al", 0.5576, 0.5285, 0.685], ["O", 0.8271, 0.969, 0.3063], ["O", 0.6728, 0.1351, 0.678], ["Al", 0.6669, 0.0041, 0.6377], ["O", 0.011, 0.9378, 0.8042], ["O", 0.1536, 0.7462, 0.3061], ["O", 0.1322, 0.2965, 0.7543], ["O", 0.6604, 0.2225, 0.2421], ["O", 0.6467, 0.4157, 0.52], ["O", 0.7202, 0.2447, 0.4983], ["O", 0.3089, 0.4592, 0.5556], ["O", 0.3197, 0.1031, 0.3853], ["O", 0.7187, 0.5956, 0.6596], ["O", 0.6905, 0.641, 0.5526], ["O", 0.2032, 0.9692, 0.8795], ["O", 0.3522, 0.7073, 0.7046], ["Al", 0.8184, 0.9887, 0.4508], ["Hf", 0.9845, 0.0316, 0.649], ["Al", 0.831, 0.1103, 0.5618], ["Al", 0.3229, 0.1255, 0.4572], ["Hf", 0.7962, 0.2901, 0.6314], ["O", 0.8852, 0.4453, 0.7645], ["Al", 0.9704, 0.4999, 0.7028], ["Al", 0.891, 0.357, 0.5173], ["O", 0.2122, 0.1959, 0.8314], ["O", 0.6302, 0.0079, 0.2972], ["O", 0.5596, 0.7664, 0.7656], ["O", 0.8015, 0.6486, 0.452], ["Al", 0.2957, 0.1218, 0.8583], ["O", 0.0817, 0.4759, 0.5339], ["O", 0.9603, 0.7276, 0.849], ["O", 0.3075, 0.2368, 0.7373], ["O", 0.646, 0.8976, 0.6877], ["Hf", 0.7432, 0.5165, 0.5887], ["O", 0.5262, 0.9014, 0.4705], ["O", 0.1069, 0.0, 0.6998], ["O", 0.5137, 0.7235, 0.537], ["Hf", 0.7318, 0.4339, 0.3355], ["O", 0.8045, 0.4389, 0.6743], ["O", 0.195, 0.4595, 0.6535], ["H", 0.8492, 0.4215, 0.248], ["H", 0.0785, 0.3985, 0.2533], ["H", 0.8416, 0.0263, 0.2773], ["H", 0.7116, 0.1873, 0.2311], ["H", 0.4711, 0.2164, 0.9147], ["H", 0.4691, 0.3246, 0.8494], ["H", 0.6058, 0.5326, 0.8319], ["H", 0.7802, 0.3456, 0.8845]]}, "structure_after_r2scan": {"lattice_angstrom": [[12.271, 0.0, 0.0], [-6.135, 10.627, 0.0], [0.0, 0.0, 25.099]], "sites_fractional": [["Mo", 0.1846, 0.6437, 0.0809], ["Te", 0.8504, 0.3099, 0.0105], ["Te", 0.852, 0.311, 0.1522], ["Mo", 0.3472, 0.975, 0.0813], ["Te", 0.0172, 0.645, 0.0096], ["Te", 0.0191, 0.6459, 0.1519], ["Mo", 0.184, 0.143, 0.0825], ["Te", 0.8506, 0.8111, 0.0095], ["Te", 0.8502, 0.8104, 0.1531], ["Mo", 0.35, 0.4776, 0.0824], ["Te", 0.0179, 0.1431, 0.0102], ["Te", 0.0163, 0.1432, 0.1535], ["Mo", 0.517, 0.8116, 0.0814], ["Te", 0.1844, 0.4768, 0.0094], ["Te", 0.1839, 0.4779, 0.153], ["Mo", 0.5173, 0.312, 0.0816], ["Te", 0.1833, 0.9784, 0.0093], ["Te", 0.1838, 0.9768, 0.1543], ["Mo", 0.684, 0.6435, 0.0811], ["Te", 0.3488, 0.3114, 0.011], ["Te", 0.3509, 0.3108, 0.1541], ["Mo", 0.8489, 0.9768, 0.0816], ["Te", 0.5163, 0.6436, 0.01], ["Te", 0.5182, 0.6451, 0.1532], ["Mo", 0.6841, 0.1418, 0.0819], ["Te", 0.3498, 0.8103, 0.009], ["Te", 0.35, 0.8102, 0.1532], ["Mo", 0.8494, 0.4778, 0.0813], ["Te", 0.5172, 0.1431, 0.0111], ["Te", 0.5151, 0.1422, 0.1522], ["Mo", 0.0183, 0.8132, 0.0814], ["Te", 0.683, 0.4771, 0.0089], ["Te", 0.6831, 0.4781, 0.1531], ["Mo", 0.0187, 0.3108, 0.0814], ["Te", 0.6835, 0.9768, 0.0093], ["Te", 0.6829, 0.9759, 0.1539], ["Hf", 0.3991, 0.7982, 0.5484], ["Al", 0.5013, 0.6268, 0.7945], ["O", 0.6185, 0.815, 0.3655], ["Hf", 0.9762, 0.0034, 0.3485], ["O", 0.4319, 0.3542, 0.4166], ["O", 0.2094, 0.408, 0.434], ["O", 0.5244, 0.2884, 0.3193], ["Hf", 0.0189, 0.5587, 0.3248], ["O", 0.6225, 0.2611, 0.763], ["O", 0.3387, 0.55, 0.814], ["Hf", 0.0584, 0.636, 0.5678], ["Al", 0.6289, 0.125, 0.7463], ["O", 0.9274, 0.0538, 0.7259], ["O", 0.4539, 0.1031, 0.4707], ["O", 0.1814, 0.8743, 0.7741], ["O", 0.9083, 0.6683, 0.5743], ["Hf", 0.4172, 0.004, 0.6587], ["Al", 0.9098, 0.7194, 0.3977], ["Al", 0.4638, 0.9912, 0.431], ["O", 0.6175, 0.6213, 0.8349], ["Al", 0.7804, 0.751, 0.4989], ["O", 0.8851, 0.0802, 0.5046], ["Al", 0.0813, 0.3332, 0.6932], ["Hf", 0.3085, 0.3647, 0.785], ["O", 0.7843, 0.781, 0.7353], ["O", 0.6888, 0.1157, 0.5793], ["Hf", 0.3051, 0.3503, 0.4863], ["O", 0.9323, 0.8638, 0.5149], ["O", 0.2559, 0.6848, 0.593], ["O", 0.0738, 0.2272, 0.6414], ["O", 0.94, 0.3704, 0.451], ["Al", 0.3492, 0.9487, 0.7864], ["Hf", 0.3694, 0.2661, 0.3503], ["Al", 0.1195, 0.8658, 0.7092], ["Hf", 0.5395, 0.1154, 0.3074], ["O", 0.8446, 0.8018, 0.3616], ["O", 0.4924, 0.9093, 0.6127], ["O", 0.1249, 0.5301, 0.3788], ["Al", 0.1842, 0.8327, 0.4578], ["O", 0.7672, 0.8727, 0.8281], ["O", 0.4111, 0.2321, 0.9], ["O", 0.5736, 0.1064, 0.3849], ["O", 0.1967, 0.9864, 0.4904], ["O", 0.1012, 0.598, 0.8338], ["O", 0.8376, 0.3507, 0.3479], ["Hf", 0.7404, 0.9354, 0.7602], ["O", 0.7132, 0.072, 0.7803], ["O", 0.8619, 0.448, 0.5675], ["O", 0.462, 0.5173, 0.7411], ["O", 0.0521, 0.584, 0.6427], ["Al", 0.2114, 0.6167, 0.6636], ["O", 0.4692, 0.999, 0.7363], ["O", 0.7149, 0.8389, 0.4706], ["O", 0.9202, 0.2752, 0.571], ["O", 0.3333, 0.6641, 0.4701], ["Al", 0.9861, 0.8432, 0.5774], ["Hf", 0.4959, 0.573, 0.5707], ["Al", 0.5139, 0.3076, 0.6504], ["O", 0.769, 0.5591, 0.7866], ["Hf", 0.0581, 0.0629, 0.4992], ["O", 0.1267, 0.8331, 0.5771], ["O", 0.0766, 0.4304, 0.2894], ["Hf", 0.213, 0.9098, 0.3409], ["O", 0.1103, 0.9882, 0.3172], ["O", 0.4367, 0.1679, 0.6847], ["O", 0.0728, 0.0236, 0.5799], ["Al", 0.8453, 0.7305, 0.6841], ["Hf", 0.6117, 0.4845, 0.4434], ["O", 0.0719, 0.8248, 0.4083], ["O", 0.3078, 0.8864, 0.4072], ["Hf", 0.7635, 0.2585, 0.4137], ["O", 0.247, 0.8849, 0.6708], ["Hf", 0.5227, 0.7441, 0.4501], ["O", 0.8956, 0.5864, 0.3656], ["Hf", 0.1457, 0.3669, 0.3539], ["O", 0.4716, 0.3575, 0.8116], ["O", 0.4843, 0.496, 0.4975], ["Al", 0.4581, 0.2418, 0.7554], ["Hf", 0.1286, 0.3661, 0.5812], ["O", 0.5172, 0.6441, 0.6499], ["O", 0.6794, 0.3739, 0.4082], ["Al", 0.2621, 0.9642, 0.551], ["O", 0.9411, 0.3383, 0.6804], ["Hf", 0.098, 0.1006, 0.7617], ["Al", 0.5053, 0.7521, 0.6952], ["O", 0.5006, 0.4309, 0.6193], ["O", 0.3787, 0.1045, 0.8012], ["O", 0.4013, 0.0754, 0.5831], ["Al", 0.6924, 0.9718, 0.3413], ["O", 0.8188, 0.0269, 0.6156], ["O", 0.7683, 0.0698, 0.3993], ["O", 0.0358, 0.188, 0.3482], ["Hf", 0.9228, 0.5484, 0.8303], ["O", 0.2019, 0.176, 0.4486], ["O", 0.3488, 0.82, 0.8144], ["Al", 0.7259, 0.4248, 0.7425], ["O", 0.8993, 0.8449, 0.6338], ["O", 0.5712, 0.6236, 0.4167], ["Al", 0.0934, 0.8726, 0.8324], ["Hf", 0.8135, 0.7468, 0.8094], ["O", 0.6259, 0.3061, 0.606], ["Hf", 0.1504, 0.5371, 0.4572], ["O", 0.6631, 0.5555, 0.3432], ["Al", 0.6761, 0.702, 0.3629], ["O", 0.8336, 0.4313, 0.8874], ["Hf", 0.2506, 0.649, 0.7897], ["O", 0.9764, 0.7258, 0.7073], ["O", 0.572, 0.3973, 0.7106], ["O", 0.3632, 0.9998, 0.2942], ["Hf", 0.5506, 0.2277, 0.5293], ["O", 0.1012, 0.672, 0.4824], ["O", 0.8712, 0.5157, 0.2694], ["O", 0.39, 0.2431, 0.5118], ["O", 0.1245, 0.5604, 0.7288], ["O", 0.3088, 0.8721, 0.5122], ["O", 0.2888, 0.3629, 0.3246], ["O", 0.9546, 0.0019, 0.4273], ["O", 0.1335, 0.243, 0.5303], ["Al", 0.5545, 0.5307, 0.683], ["O", 0.8228, 0.9791, 0.3019], ["O", 0.6675, 0.1361, 0.6756], ["Al", 0.6605, 0.0048, 0.6346], ["O", 0.0092, 0.9386, 0.8019], ["O", 0.1342, 0.736, 0.3111], ["O", 0.1303, 0.2975, 0.7531], ["O", 0.6764, 0.2749, 0.2651], ["O", 0.6434, 0.4188, 0.5158], ["O", 0.7236, 0.2539, 0.4956], ["O", 0.3069, 0.4629, 0.5543], ["O", 0.3128, 0.1007, 0.3849], ["O", 0.7155, 0.5976, 0.6572], ["O", 0.6874, 0.6454, 0.5506], ["O", 0.2015, 0.97, 0.8774], ["O", 0.3475, 0.7095, 0.7032], ["Al", 0.8119, 0.9945, 0.4475], ["Hf", 0.9796, 0.0345, 0.6473], ["Al", 0.8246, 0.1132, 0.5592], ["Al", 0.3204, 0.128, 0.4561], ["Hf", 0.7924, 0.292, 0.6304], ["O", 0.8828, 0.4464, 0.7642], ["Al", 0.9663, 0.497, 0.7024], ["Al", 0.8908, 0.3615, 0.5174], ["O", 0.2116, 0.197, 0.83], ["O", 0.625, 0.0214, 0.2944], ["O", 0.5552, 0.7679, 0.7635], ["O", 0.7929, 0.652, 0.4501], ["Al", 0.2956, 0.123, 0.8574], ["O", 0.0784, 0.4787, 0.5348], ["O", 0.9565, 0.7284, 0.8477], ["O", 0.3069, 0.2415, 0.7352], ["O", 0.6417, 0.9001, 0.6854], ["Hf", 0.7372, 0.5194, 0.5853], ["O", 0.5275, 0.9079, 0.4621], ["O", 0.1054, 0.0044, 0.6975], ["O", 0.5169, 0.7311, 0.5356], ["Hf", 0.7204, 0.4293, 0.3279], ["O", 0.8014, 0.4383, 0.6741], ["O", 0.192, 0.4617, 0.652], ["H", 0.8599, 0.4677, 0.2375], ["H", 0.08, 0.4118, 0.2523], ["H", 0.8355, 0.0321, 0.2713], ["H", 0.747, 0.2658, 0.2534], ["H", 0.4682, 0.2095, 0.9163], ["H", 0.4722, 0.3251, 0.8479], ["H", 0.6031, 0.5357, 0.8313], ["H", 0.8139, 0.3463, 0.8938]]}, "definitions": "The barrier for holes is the channel's valence edge less the insulator's, and that for electrons is the insulator's conduction edge less the channel's. By our own rule, the glass's valence edge passes over one filled level for every 20 anions, which in oxides usually puts it 0.2 to 0.7 eV under the highest, and with nitrogen can put it further. Its conduction edge passes over up to as many empty levels that are spread over fewer than ten atoms.", "run_times": ["r²SCAN and HSE06 on the channel in our DFT code, 2 runs (3 to 12 atoms): 17 to 235 s each on 16 vCPUs (AMD EPYC, Intel Xeon).", "melt, quench and vibrations of the glass with PET-MAD, 6 runs (110 atoms): 1,183 to 3,055 s each on 4 vCPUs (AMD EPYC, Intel Xeon).", "r²SCAN relaxation of the glass in our DFT code, 6 runs (110 atoms): 103 to 421 s each on 16 vCPUs (AMD EPYC, Intel Xeon).", "levels of the glass in our DFT code, once with HSE06 and twice with dielectric-dependent PBE0, 6 runs (110 atoms): 289 to 497 s each on 16 vCPUs (AMD EPYC).", "melt and quench of the film with PET-MAD, 16 runs (166 atoms): 999 to 2,696 s each on 4 vCPUs (AMD EPYC, Intel Xeon).", "relaxation of the sheet on the film with PET-MAD and D3, 16 runs (202 atoms): 389 to 1,817 s each on 4 vCPUs (AMD EPYC, Intel Xeon).", "r²SCAN+rVV10 relaxation of the stack in our DFT code, 16 runs (202 atoms): 135 to 577 s each on 16 vCPUs (AMD EPYC, Intel Xeon)."]}